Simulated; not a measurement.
{"formula": "NiV5S8", "space_group": "F-43m", "property": "magnetocrystalline anisotropy and orbital moments", "method": {"name": "r²SCAN with spin–orbit coupling, by second variation with a local stand-in for r²SCAN's exchange–correlation kernel in the spins' response", "program": "dft", "known_error": "We haven't tested its orbital moments against measurements."}, "notes": ["These values belong to the calculated collinear order, which may well not be the real one, and another order would have others.", "Orbital moments are means over a site's atoms, within atomic spheres, in second variation, and positive where parallel to the atom's spin.", "The finest k-mesh has 216 points, with 138 empty bands and a smearing of 0.1 eV.", "The remaining notes are on the crystal's structure and ground state.", "Without a U, r²SCAN can turn an insulating sulfide or selenide with moments into a metal, as r²SCAN did GaV₄S₈ in our tests, though most such metals had no gap in HSE06 either.", "r²SCAN can give a metal moments that are too large, or that the real one lacks, and can choose the wrong order.", "r²SCAN's large moments on V made several metals' volumes over 5% too large in our tests."], "structure": {"cell": {"a": 9.912}, "sites": [["Ni", "4a", 0, 0, 0], ["V", "4c", 0.25, 0.25, 0.25], ["V", "16e", 0.6362, 0.6362, 0.6362], ["S", "16e", 0.3848, 0.3848, 0.3848], ["S", "16e", 0.8742, 0.8742, 0.8742]], "relaxed_in": "r²SCAN", "starting_structure": "a calculated one from the Alexandria database"}, "values": {"anisotropy_constant_MJ_per_m3": null, "spin_magnetisation_T": 0.43, "orbital_moments_μB": {"spins along a": {"Ni": 0.054, "V1": -0.03, "V2": -0.021}}}, "ground_state": {"method": "r²SCAN", "program": "dft", "energy_above_hull_meV_per_atom": 75, "magnetic_order": "ferrimagnetic"}, "notes_on_the_results": {"notes": ["In the calculated order, spins are parallel out to 3.82 Å, and opposed in all of the Ni–V2 pairs at 4.08 Å and in none of the V1–V2 pairs at 4.15 Å. An element's sites are numbered as they come in the structure. The real crystal's pattern can be another.", "Spin–orbit coupling is added to the collinear state by second variation. In r²SCAN the spin moments within atomic spheres are Ni −0.66, V1 1.78, V2 1.72, S1 −0.09, S2 −0.11 μB.", "The crystal and its order are cubic, so to second order in the coupling no direction is favoured. The fourth-order constant that is left isn't calculated. In a metal it is usually some hundredths of a MJ/m³, but can be much more where an atom has a large orbital moment."]}, "run_times": {"this_property": ["r²SCAN single point with force-theorem magnetic anisotropy (14 atoms, 6×6×6 k-mesh, spin-polarised): 50 s on 16 vCPUs (Intel Xeon)."]}}